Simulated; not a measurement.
{"formula": "CaIn6Sn5", "space_group": "Immm", "property": "plasma frequency and Fermi velocity", "method": {"name": "r²SCAN", "program": "The DFT code and BoltzTraP2 26.3.1", "known_error": "In our tests on 28 metals, its plasma frequencies missed the measured ones by 13% in the median and were mostly too high, most of all in the magnets Fe and FeSn, at 1.7 and 2.6 times the measured."}, "notes": ["BoltzTraP2 interpolated the bands from 12423 irreducible k-points. The sums over the Fermi surface are at 300 K, without spin–orbit coupling. The plasma frequency is Drude's, unscreened. All electrons are taken to have one mean free path λ, which isn't calculated. Correlations that make electrons heavier are left out.", "The remaining notes are on the crystal's structure and ground state.", "r²SCAN puts grey tin, the reference for Sn, about 0.1 eV per atom too far below white tin, the metal (against the real difference in Mehl et al., arXiv:2010.07168). So a metal's formation energy can be about 0.1 eV too high for each Sn atom, as our fit to measured intermetallics also finds, with a wide scatter. That changes its energy above the hull only where elemental Sn is a competing phase."], "structure": {"cell": {"a": 4.405, "b": 10.051, "c": 14.544}, "sites": [["Ca", "2a", 0, 0, 0], ["In", "4h", 0, 0.2403, 0.5], ["In", "8l", 0, 0.2432, 0.1682], ["Sn", "2d", 0.5, 0, 0.5], ["Sn", "4i", 0, 0, 0.3413], ["Sn", "4j", 0.5, 0, 0.1814]], "relaxed_in": "r²SCAN", "starting_structure": "a calculated one from the Alexandria database"}, "values": {"plasma_frequency_eV": 5.8, "rms_fermi_velocity_1e5_m_per_s": 8.57, "resistivity_times_mean_free_path_1e-16_ohm_m2": 13.5, "lowest_plasma_frequency_eV": 5.34, "highest_plasma_frequency_eV": 6.14, "resistivity_times_mean_free_path_along_best_axis_1e-16_ohm_m2": 12.3, "resistivity_times_mean_free_path_along_worst_axis_1e-16_ohm_m2": 16.1}, "ground_state": {"method": "r²SCAN", "program": "dft", "energy_above_hull_meV_per_atom": 109, "magnetic_order": "none"}, "notes_on_the_results": {"notes": ["The plasma frequency is 6.14 eV along a, 5.91 along b and 5.34 along c, with a root mean square of 5.80. On their own k-mesh, these sums have 0.47 states per eV and atom at the Fermi level.", "The resistivity times λ is 12.3 × 10⁻¹⁶ Ω m² along a, 12.7 along b and 16.1 along c, with a harmonic mean of 13.5."]}, "run_times": {"this_property": ["r²SCAN single point with band energies, 22 runs (12 atoms, 135 k-points): from 11 s (bands at 54 k-points) to 1.8 min (bands at 1,775 k-points) on 16 vCPUs (AMD EPYC), summing to 20 min.", "BoltzTraP2, band interpolation and Boltzmann transport, 5 runs (12 atoms): from 5 s (8 bands, 54 irreducible k-points) to 37 s (9 bands, 2,236 irreducible k-points) on 4 vCPUs (AMD EPYC), summing to 72 s.", "BoltzTraP2, band interpolation and Boltzmann transport, 2 runs (12 atoms, 9 bands): 95 s (5,375 irreducible k-points) and 9.3 min (12,423 irreducible k-points) on 32 vCPUs.", "Together these used 11 vCPU-hours."]}}